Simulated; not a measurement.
{"series": "AlH2(CH3O)* → AlH(CH3O)* + H*, on the clean faces of conductors", "what_changes": "the face", "about": "These values are gathered from the members' own records, and the series may have further members that aren't given here. A pair of members is compared in the methods that have both. The methods disagree on it if two put it in opposite orders, each by more than any stated margin, and it's otherwise too close to tell if one is within that margin. Signs are counted likewise. A percentage is null where the mean size is within the margin. Agreement between methods doesn't show that they're right.", "quantities": [{"quantity": "the reaction's energy, in eV", "methods_and_checks": ["Plane-wave PAW DFT. rev-vdW-DF2 made the structures and vibrations, from starts that learned potentials proposed, and r²SCAN+rVV10, optB88-vdW and RPBE are single points on those structures. optB88-vdW is close kin to rev-vdW-DF2, so their agreement shows little, and RPBE has no dispersion, so it binds large fragments too weakly. A star marks what is adsorbed. Each fragment is alone in its cell on a clean face, where a film that grows is crowded and rough. Energies are electronic, with no zero-point energy unless they say so. Against 9 binding energies of H, O and small molecules on Ru, Rh and Ir, derived from measurements, the mean absolute error was 0.33 eV (29% of the mean size) in rev-vdW-DF2, 0.49 (43%) in r²SCAN+rVV10, 0.33 (29%) in optB88-vdW and 0.29 (25%) in RPBE. In rev-vdW-DF2, all of them were too strong. RPBE's error is mostly that of NH₃ and two alkanes, which it binds too weakly or not at all. In rev-vdW-DF2, 7 differences between them of over 0.2 eV (0.61 on average) were 25% off, and 100% had the right sign. So rev-vdW-DF2 missed our pass mark (0.2 eV and 25%, with differences under 50% off and 85% right in sign). Trends between faces are barely tested. No measured case had a halogen, a precursor or a large ligand, or was on Mo or a compound. In all 26 whole reactions that were checked against tabulated enthalpies (of metal halides, carbonyls and RuO₄), all four methods put the way from the gaseous precursor to the film too far uphill, by a mean 1.6 to 1.9 eV a molecule (47% to 57% of the mean size). Their spread doesn't show this error, and how it's shared among the steps is unknown."], "members": [{"member": "Al₃Ta(110)", "rev-vdW-DF2": 0.66, "r²SCAN+rVV10": 0.72, "optB88-vdW": 0.68, "RPBE": 0.65}, {"member": "D0₂₃-ZrAl₃(110)", "rev-vdW-DF2": 0.12, "r²SCAN+rVV10": 0.16, "optB88-vdW": 0.15, "RPBE": 0.11}], "agreement": {"margin": 0.05, "all methods but RPBE": {"on_each_member's_sign": {"agree": 2, "disagree": 0}, "on_each_pair's_order": {"agree": 1, "disagree": 0}}, "all methods": {"on_each_member's_sign": {"agree": 2, "disagree": 0}, "on_each_pair's_order": {"agree": 1, "disagree": 0}}, "r²SCAN+rVV10 against rev-vdW-DF2": {"on_each_member's_sign": {"agree": 2, "disagree": 0}, "on_each_pair's_order": {"agree": 1, "disagree": 0}, "mean_difference": 0.05, "mean_absolute_difference_as_percent_of_the_mean_size": 12.8, "mean_absolute_difference_in_changes_between_members_as_percent_of_their_mean_size": 3.7}, "optB88-vdW against rev-vdW-DF2": {"on_each_member's_sign": {"agree": 2, "disagree": 0}, "on_each_pair's_order": {"agree": 1, "disagree": 0}, "mean_difference": 0.025, "mean_absolute_difference_as_percent_of_the_mean_size": 6.4, "mean_absolute_difference_in_changes_between_members_as_percent_of_their_mean_size": 1.9}, "RPBE against rev-vdW-DF2": {"on_each_member's_sign": {"agree": 2, "disagree": 0}, "on_each_pair's_order": {"agree": 1, "disagree": 0}, "mean_difference": -0.01, "mean_absolute_difference_as_percent_of_the_mean_size": 2.6, "mean_absolute_difference_in_changes_between_members_as_percent_of_their_mean_size": 0.0}}}, {"quantity": "the barrier, as the rise from the reactants to the highest of them, the top and the products, in eV", "methods_and_checks": ["Plane-wave PAW DFT. rev-vdW-DF2 made the structures and vibrations, from starts that learned potentials proposed, and r²SCAN+rVV10, optB88-vdW and RPBE are single points on those structures. optB88-vdW is close kin to rev-vdW-DF2, so their agreement shows little, and RPBE has no dispersion, so it binds large fragments too weakly. A star marks what is adsorbed. Each fragment is alone in its cell on a clean face, where a film that grows is crowded and rough. Energies are electronic, with no zero-point energy unless they say so. Against 15 barriers of small molecules on Ru, Rh, Ir and NiAl, derived from measurements (three are those of functionals that match molecular beams, one of them RPBE), the mean absolute error was 0.41 eV (46% of the mean size) in rev-vdW-DF2, 0.50 (55%) in r²SCAN+rVV10, 0.35 (39%) in optB88-vdW and 0.16 (18%) in RPBE. On average rev-vdW-DF2 put the 7 from the gas 0.56 eV (77%) too low, the 5 splittings on the surface 0.29 eV (31%) too low and the 3 recombinations 0.28 eV (22%) too high. In rev-vdW-DF2, 29 differences between them of over 0.2 eV (0.87 on average) were 58% off, and 86% had the right sign. So rev-vdW-DF2 missed our pass mark (0.2 eV and 25%, with differences under 50% off and 85% right in sign). RPBE met it. Trends between faces are barely tested. No measured case had a halogen, a precursor or a large ligand, or was on Mo or a silicide. In all 26 whole reactions that were checked against tabulated enthalpies (of metal halides, carbonyls and RuO₄), all four methods put the way from the gaseous precursor to the film too far uphill, by a mean 1.6 to 1.9 eV a molecule (47% to 57% of the mean size). Their spread doesn't show this error, and how it's shared among the steps is unknown."], "members": [{"member": "Al₃Ta(110)", "note": "The minimum just after the top lies 0.21 eV below the products apart, so the way back from there is that much higher.", "rev-vdW-DF2": 0.66, "r²SCAN+rVV10": 0.72, "optB88-vdW": 0.68, "RPBE": 0.65}, {"member": "D0₂₃-ZrAl₃(110)", "rev-vdW-DF2": 0.26, "r²SCAN+rVV10": 0.32, "optB88-vdW": 0.28, "RPBE": 0.26}], "agreement": {"margin": 0.05, "all methods but RPBE": {"on_each_member's_sign": {"agree": 2, "disagree": 0}, "on_each_pair's_order": {"agree": 1, "disagree": 0}}, "all methods": {"on_each_member's_sign": {"agree": 2, "disagree": 0}, "on_each_pair's_order": {"agree": 1, "disagree": 0}}, "r²SCAN+rVV10 against rev-vdW-DF2": {"on_each_member's_sign": {"agree": 2, "disagree": 0}, "on_each_pair's_order": {"agree": 1, "disagree": 0}, "mean_difference": 0.06, "mean_absolute_difference_as_percent_of_the_mean_size": 13.0, "mean_absolute_difference_in_changes_between_members_as_percent_of_their_mean_size": 0.0}, "optB88-vdW against rev-vdW-DF2": {"on_each_member's_sign": {"agree": 2, "disagree": 0}, "on_each_pair's_order": {"agree": 1, "disagree": 0}, "mean_difference": 0.02, "mean_absolute_difference_as_percent_of_the_mean_size": 4.3, "mean_absolute_difference_in_changes_between_members_as_percent_of_their_mean_size": 0.0}, "RPBE against rev-vdW-DF2": {"on_each_member's_sign": {"agree": 2, "disagree": 0}, "on_each_pair's_order": {"agree": 1, "disagree": 0}, "mean_difference": -0.005, "mean_absolute_difference_as_percent_of_the_mean_size": 1.1, "mean_absolute_difference_in_changes_between_members_as_percent_of_their_mean_size": 2.5}}}]}